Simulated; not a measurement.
{"formula": "CrU2Se6", "space_group": "P2_1/c", "property": "plasma frequency and Fermi velocity", "method": {"name": "r²SCAN", "program": "The DFT code and BoltzTraP2 26.3.1", "known_error": "In our tests on 28 metals, its plasma frequencies missed the measured ones by 13% in the median and were mostly too high, most of all in the magnets Fe and FeSn, at 1.7 and 2.6 times the measured."}, "notes": ["BoltzTraP2 interpolated the bands from 390 irreducible k-points. The sums over the Fermi surface are at 300 K, without spin–orbit coupling. The plasma frequency is Drude's, unscreened. All electrons are taken to have one mean free path λ, which isn't calculated. Correlations that make electrons heavier are left out.", "In reality an actinide's 5f bands are much changed by spin–orbit coupling and by correlation, which are left out, so these figures are only a rough guide wherever those bands reach the Fermi level.", "These are the figures of the magnetic order that is given, and can change much with that order.", "The remaining notes are on the crystal's structure and ground state.", "A partly filled 5f shell has several states in r²SCAN, and a calculation can end in one that is up to 0.1 eV per atom above the lowest, with another gap and another ranking of the magnetic orders.", "The ground state's moments on uranium are the spins alone, without the orbital moments that spin–orbit coupling brings. The real moments on uranium, and their order, may be quite different, or they may vanish.", "r²SCAN puts the filled 5f levels of uranium too high and the empty ones too low, which can close a gap, and then makes its magnetic order unreliable.", "Without a U, r²SCAN can turn an insulating sulfide or selenide with moments into a metal, as r²SCAN did GaV₄S₈ in our tests, though most such metals had no gap in HSE06 either.", "r²SCAN can give a metal moments that are too large, or that the real one lacks, and can choose the wrong order."], "structure": {"cell": {"a": 6.383, "b": 7.283, "c": 11.166, "beta": 125.24}, "sites": [["Cr", "2a", 0, 0, 0], ["U", "4e", 0.2021, 0.1235, 0.7534], ["Se", "4e", 0.0954, 0.1877, 0.4402], ["Se", "4e", 0.2736, 0.6733, 0.442], ["Se", "4e", 0.3958, 0.0342, 0.2545]], "relaxed_in": "r²SCAN", "starting_structure": "a calculated one from the Alexandria database"}, "values": {"plasma_frequency_eV": 1.25, "rms_fermi_velocity_1e5_m_per_s": 1.84, "resistivity_times_mean_free_path_1e-16_ohm_m2": 71.0, "lowest_plasma_frequency_eV": 0.86, "highest_plasma_frequency_eV": 1.51, "resistivity_times_mean_free_path_along_best_axis_1e-16_ohm_m2": 55.3, "resistivity_times_mean_free_path_along_worst_axis_1e-16_ohm_m2": 136, "spin_polarisation_of_current_percent": 34}, "ground_state": {"method": "r²SCAN", "program": "dft", "energy_above_hull_meV_per_atom": 44, "magnetic_order": "ferromagnetic"}, "notes_on_the_results": {"notes": ["The plasma frequency is 1.51 eV at 10° from the normal to the ab plane, 1.29 along b and 0.86 at 10° from a, with a root mean square of 1.25.", "The resistivity times λ is 55.3 × 10⁻¹⁶ Ω m² along b, 59.5 at 9° from the normal to the ab plane and 136 at 9° from a, with a harmonic mean of 71.0.", "The mean plasma frequency is 1.02 eV for the majority spin and 0.72 eV for the minority spin, which add in squares. In these sums the two spins have 0.39 and 0.03 states per eV and atom, with root-mean-square velocities of 1.56 and 4.28 × 10⁵ m/s. With one relaxation time, the current's spin polarisation is 34%, in favour of the majority spin."]}, "run_times": {"this_property": ["r²SCAN single point with band energies, 5 runs (18 atoms, 240 k-points, spin-polarised): from 3.1 min (bands at 150 k-points) to 5.8 min (bands at 320 k-points) on 16 vCPUs (Intel Xeon), summing to 24 min.", "BoltzTraP2, band interpolation and Boltzmann transport, 3 runs (18 atoms, 14 bands): from 2 s (57 irreducible k-points) to 3 s (150 irreducible k-points) on 4 vCPUs (AMD EPYC), summing to 7 s.", "Together these used 6.5 vCPU-hours."]}}